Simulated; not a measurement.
{"formula": "Ba5Ag2Zn", "space_group": "I4/mcm", "property": "relaxed structure and formation energy", "method": {"name": "r²SCAN", "program": "dft", "known_error": "On alloys and other crystals with few anions or none in our tests, it missed measured formation enthalpies by 0.05 eV per atom and volumes by 1.5% on average. Its competing phases and elements may have used any of our builds. Put on one zero, their energies agreed within 0.13 meV per atom in nine of ten, but about one magnetic run in fifty ended in another state."}, "notes": ["A learned potential took the relaxation's first steps, and DFT finished it. No distortion of lower symmetry was looked for, except any that an order of spins or orbitals brings, so the crystal may be unstable against one.", "The hull is built from a list of measured and predicted phases of these elements, in the same method. Most of those were relaxed by a learned potential and then loosely by DFT, which in a few left the potential's cell as it was.", "In our tests the cohesive energies of 22 transition metals missed by 0.4 eV per atom on average, and a compound carries its elements' errors in proportion.", "The states at the Fermi level are averaged over about 0.1 eV.", "A label such as Ba1 counts that element's sites, in the structure's order.", "The formation energy is relative to bcc Ba, fcc Ag and hcp Zn.", "Our list of phases has no other structure of this formula, so none was compared.", "r²SCAN can give a metal moments that are too large, or that the real one lacks, and can choose the wrong order."], "values": {"formation_energy_eV_per_atom": -0.161, "energy_above_hull_meV_per_atom": 28, "cohesive_energy_eV_per_atom": 2.34, "band_gap_eV": 0.0, "states_at_fermi_level_per_eV_per_atom": 0.71, "unenhanced_sommerfeld_coefficient_mJ_per_K2_per_mol_of_atoms": 1.67, "density_g_per_cm3": 4.83, "volume_Å3_per_atom": 41.55, "magnetic_order": "ferromagnetic", "kind_of_order_is_decided_in_this_method": true, "net_moment_μB_per_formula_unit": 0.16, "dimensions_of_bonding": 3, "is_polar": false, "nearest_neighbours_Å": {"Ag–Ag": 2.88, "Ba–Ag": 3.54, "Ba–Zn": 3.75}, "neighbours": {"Ba1": "4 Ag at 3.58 Å, 8 Ba at 4.08 Å and 2 Zn at 4.19 Å", "Ba2": "3 Ag (2 at 3.54 and 1 at 3.60 Å), 2 Zn at 3.75 Å and 4 Ba (1 at 4.07, 2 at 4.08 and 1 at 4.35 Å)", "Ag": "1 Ag at 2.88 Å and 8 Ba (4 at 3.54, 2 at 3.58 and 2 at 3.60 Å)", "Zn": "10 Ba (8 at 3.75 and 2 at 4.19 Å)"}, "lowest_mixture_of_other_formulas": [{"formula": "BaAg", "space_group": "Pnma", "share_of_atoms": 0.5, "formation_energy_eV_per_atom": -0.267, "structure_is_from": "the Materials Project"}, {"formula": "Ba2Zn", "space_group": "I4/mmm", "share_of_atoms": 0.375, "formation_energy_eV_per_atom": -0.149, "structure_is_from": "the Materials Project"}, {"formula": "Ba", "share_of_atoms": 0.125}], "energy_above_that_mixture_meV_per_atom": 28}, "structure": {"cell": {"a": 8.91, "c": 16.747}, "sites": [["Ba", "4c", 0, 0, 0], ["Ba", "16l", 0.1725, 0.6725, 0.1433], ["Ag", "8h", 0.3858, 0.8858, 0], ["Zn", "4a", 0, 0, 0.25]], "relaxed_in": "r²SCAN", "before_relaxation": {"source": "a calculated one from the Alexandria database", "space_group": "I4/mcm", "cell": {"a": 8.987, "c": 16.728}, "sites": [["Ba", "4c", 0, 0, 0], ["Ba", "16l", 0.1706, 0.6706, 0.1428], ["Ag", "8h", 0.3827, 0.8827, 0], ["Zn", "4a", 0, 0, 0.25]]}}, "notes_on_the_results": {"notes": ["The relaxed crystal is itself among the listed phases, one from Alexandria."]}, "run_times": {"relaxation_and_ground_state": ["The learned potential PET-MAD, first guess at the structure, which DFT may not use (16 atoms): 15 s on 4 vCPUs (AMD EPYC).", "r²SCAN single point, 2 runs (16 atoms): 15 s (75 k-points, light settings) and 26 s (16 k-points, spin-polarised) on 4 vCPUs (AMD EPYC).", "r²SCAN single point, 9 runs (spin-polarised, light settings): from 18 s (16 atoms, 75 k-points) to 3.0 min (32 atoms, 32 k-points) on 16 vCPUs (AMD EPYC), summing to 12 min.", "r²SCAN relaxation, 4 runs (spin-polarised): from 36 s (16 atoms, 128 k-points, 2 steps) to 1.9 min (32 atoms, 64 k-points, 3 steps) on 16 vCPUs (AMD EPYC), summing to 4.0 min.", "r²SCAN single point with band energies (16 atoms, 128 k-points, bands at 61 k-points, spin-polarised): 66 s on 16 vCPUs (AMD EPYC).", "Together these used 4.5 vCPU-hours."]}}